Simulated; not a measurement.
{"formula": "MgCo3B2", "space_group": "P6_422", "property": "magnetic ground state among collinear orders", "method": {"name": "r²SCAN", "program": "dft", "known_error": "On metals of V to Ni other than oxides and halides in our tests, it told rightly whether a magnet has a net moment or is an antiferromagnet in 82 of 96, made strong magnets' net moments 14% too large on average, and gave moments to 13 of 22 that have no magnetic order. Its competing phases and elements may have used any of our builds. Put on one zero, their energies agreed within 0.13 meV per atom in nine of ten, but about one magnetic run in fifty ended in another state."}, "notes": ["The moments are spins alone, and a site's is that within a sphere whose radius is about 0.4 of its atom's shortest bond.", "A label such as Co1 counts that element's sites, in the structure's order.", "r²SCAN puts the magnetic metals Cr, Fe and Co too low in energy beside many of their compounds, so one that has been made can seem unstable, most of all where that element is among its competing phases.", "Plain r²SCAN's moments in the antiferromagnetic metals that we tested were about right where the measured ones are large, but 1 to 2 μB too high where those are about 2 μB or less. Plain r²SCAN also gives moments, small or large, to many metals that have no magnetic order."], "caution": "Some of these results are doubtful; see the notes after them.", "values": {"magnetic_order": "antiferromagnetic", "kind_of_order_is_decided_in_this_method": false, "net_moment_μB_per_formula_unit": 0.0, "site_moments_μB": {"Co1": [1.31, -1.31], "Co2": [0.62, -0.62]}, "list_of_orders": [{"order": "parallel spins", "energy_meV_per_magnetic_atom": 0}, {"order": "the ground state's order (spins opposed in all of the Co1–Co2 pairs at 2.45 Å and all of the Co2–Co2 pairs at 3.59 Å)", "energy_meV_per_magnetic_atom": 1.2}, {"order": "spins opposed in 1/3 of the Co1–Co2 pairs at 2.45 Å and all of the Co2–Co2 pairs at 3.59 Å", "energy_meV_per_magnetic_atom": 3.7}]}, "structure": {"cell": {"a": 4.868, "c": 8.624}, "sites": [["Mg", "3a", 0, 0, 0], ["Co", "3d", 0.5, 0, 0.5], ["Co", "6f", 0.5, 0, 0.2069], ["B", "6i", 0.3873, 0.7746, 0]], "relaxed_in": "r²SCAN", "starting_structure": "a guess, made by putting other elements into another crystal's structure, and relaxing or resizing it with learned potentials"}, "ground_state": {"method": "r²SCAN", "program": "dft", "energy_above_hull_meV_per_atom": 8}, "notes_on_the_results": {"notes": ["By their coarse meshes of k-points, the list's energies can be several meV off.", "The magnetic order is undecided, since the lowest states are too close to rank with confidence. One of them has a net moment of 2.3 μB per formula unit, and the values are for another. Spins are opposed in all of the Co1–Co2 pairs at 2.46 Å and in none at 2.53 Å.", "This is the lowest state found from 61 collinear starts. The list's distances and energies, per Co, are from rougher runs with fewer k-points, on the structure relaxed from parallel spins. With the two compared states relaxed and with the full k-points, this state lies 1.6 meV per Co below parallel spins. The list leaves out further states, from +4.7 up."]}}